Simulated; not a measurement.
{"material": "amorphous Zr₀.₈Ba₀.₂O₁.₁N₀.₄₇ on GaN", "family": "amorphous insulators on GaN and silicon carbide", "design": {"channel": "GaN", "host": "Zr", "guest": "Ba", "share": 0.2, "nitrogen": 0.3}, "what": "one periodic stack of amorphous Zr₀.₈Ba₀.₂O₁.₁N₀.₄₇ and GaN(0001), with two interfaces", "formula": "Ba8Ga120Zr33H18N142O50", "method": "Quenched from the melt with the learned potential PET-MAD, and partly relaxed in r²SCAN with the channel's inner planes held. The barriers use this stack's line-up, HSE06 edges for the channel, and dielectric-dependent PBE0 edges for the vibrating glass. The channel is two mirrored halves, whose backs are capped with hydrogen and face each other across a gap.", "check_against_measurements": {"summary": "Barriers for holes were compared with 18 photoemission values from three groups, mostly of simple oxides on GaN. A change of insulator within one group's values was 0.63 eV off, against 1.03 eV for predicting no change, but among the metal oxides alone it was hardly better than predicting no change. Barriers for electrons failed the same check (1.6 eV off, no better than no change), and oxynitrides, the interface's own dipole and the other properties are unchecked.", "properties": {"barrier for holes": {"bar": "missed, with an error in a change of 0.63 eV, where 0.5 was allowed and predicting no change gives 1.03", "least_change_taken_as_resolved": "0.65 eV"}}, "failed": {"barrier for electrons": "an error in a change of 1.63 eV, against a bar of 0.50 and 1.60 for predicting no change"}}, "known_limit": "Against 12 measured cases on GaN and SiC, ten of this method's conduction edges were within about 0.8 eV, as often high as low. MgO's was about 3 eV too low, and that of an oxide of Al and Ti 1.5 eV too high. So a change in the barrier for electrons between insulators was no better than predicting none.", "caveats": ["By our own rule, a cell is partly crystallised if its cations' strongest Bragg peak is over half a perfect crystal's. Glassy ones have 0.15 to 0.4 of it, and some lie between.", "The hybrid's gaps of these glasses can miss those of real films by about 2 eV either way. Silica's is 9.9 eV against a measured 8.9 (Afanas'ev and Stesmans, 2000), and MgO's barriers on GaN are 2.3 eV for holes and 0.1 for electrons, against a measured 1.2 and 2.8 (Supardan and colleagues, 2019)."], "against_photoemission": "This very pair wasn't compared. In the check's ZrO₂ on GaN, the insulator's conduction edge over the channel's valence edge is 0.32 eV below one group's measured value, and the barrier for holes is 0.75 eV above one group's measured value. Nitrogen moves the valence edge, and this design may miss by another amount.", "quench_ps": 13.8, "partly_crystallised": false, "strongest_bragg_peak_of_the_cations": 0.21, "barriers_ev": {"electrons": 1.159, "holes": -0.208}, "r2scan_gap_at_one_k_point_ev": 1.518, "largest_force_left_ev_angstrom": 0.077, "structure_from_learned_potential": {"lattice_angstrom": [[9.567, 5.524, 0.0], [-9.567, 5.524, 0.0], [0.0, 0.0, 47.684]], "sites_fractional": [["Ga", 0.9936, 0.501, 0.5875], ["Ga", 0.173, 0.8382, 0.5899], ["Ga", 0.9987, 0.0, 0.5802], ["Ga", 0.1618, 0.3371, 0.5905], ["Ga", 0.3325, 0.6679, 0.5796], ["Ga", 0.3274, 0.1651, 0.5891], ["Ga", 0.4994, 0.4994, 0.5875], ["Ga", 0.6567, 0.8255, 0.5884], ["Ga", 0.5044, 0.0066, 0.5901], ["Ga", 0.6625, 0.3355, 0.5882], ["Ga", 0.8338, 0.6693, 0.5919], ["Ga", 0.8356, 0.1735, 0.5897], ["N", 0.1645, 0.6682, 0.5746], ["N", 0.336, 0.0016, 0.5757], ["N", 0.1619, 0.172, 0.5742], ["N", 0.3312, 0.4991, 0.5751], ["N", 0.4981, 0.8378, 0.5739], ["N", 0.4935, 0.3313, 0.574], ["N", 0.6683, 0.6659, 0.5747], ["N", 0.8275, 0.9983, 0.5769], ["N", 0.6688, 0.1689, 0.5749], ["N", 0.8294, 0.5044, 0.575], ["N", 0.0033, 0.8338, 0.5755], ["N", 0.9988, 0.3369, 0.5746], ["Ga", 0.1642, 0.6667, 0.533], ["Ga", 0.3343, 0.0004, 0.5346], ["Ga", 0.1687, 0.1695, 0.5332], ["Ga", 0.3332, 0.4974, 0.5332], ["Ga", 0.5017, 0.8365, 0.5329], ["Ga", 0.4996, 0.3327, 0.5338], ["Ga", 0.6677, 0.666, 0.5342], ["Ga", 0.8306, 0.0004, 0.5337], ["Ga", 0.6669, 0.1673, 0.5343], ["Ga", 0.8318, 0.5004, 0.5343], ["Ga", 0.9999, 0.8304, 0.5336], ["Ga", 0.9998, 0.3336, 0.5341], ["N", 0.0, 0.5, 0.5205], ["N", 0.1667, 0.8333, 0.5205], ["N", 0.0, 0.0, 0.5205], ["N", 0.1667, 0.3333, 0.5205], ["N", 0.3333, 0.6667, 0.5205], ["N", 0.3333, 0.1667, 0.5205], ["N", 0.5, 0.5, 0.5205], ["N", 0.6667, 0.8333, 0.5205], ["N", 0.5, 0.0, 0.5205], ["N", 0.6667, 0.3333, 0.5205], ["N", 0.8333, 0.6667, 0.5205], ["N", 0.8333, 0.1667, 0.5205], ["Ga", 0.0, 0.5, 0.4795], ["Ga", 0.1667, 0.8333, 0.4795], ["Ga", 0.0, 0.0, 0.4795], ["Ga", 0.1667, 0.3333, 0.4795], ["Ga", 0.3333, 0.6667, 0.4795], ["Ga", 0.3333, 0.1667, 0.4795], ["Ga", 0.5, 0.5, 0.4795], ["Ga", 0.6667, 0.8333, 0.4795], ["Ga", 0.5, 0.0, 0.4795], ["Ga", 0.6667, 0.3333, 0.4795], ["Ga", 0.8333, 0.6667, 0.4795], ["Ga", 0.8333, 0.1667, 0.4795], ["N", 0.1667, 0.6667, 0.4661], ["N", 0.3333, 1.0, 0.4661], ["N", 0.1667, 0.1667, 0.4661], ["N", 0.3333, 0.5, 0.4661], ["N", 0.5, 0.8333, 0.4661], ["N", 0.5, 0.3333, 0.4661], ["N", 0.6667, 0.6667, 0.4661], ["N", 0.8333, 1.0, 0.4661], ["N", 0.6667, 0.1667, 0.4661], ["N", 0.8333, 0.5, 0.4661], ["N", 0.0, 0.8333, 0.4661], ["N", 1.0, 0.3333, 0.4661], ["Ga", 0.1667, 0.6667, 0.425], ["Ga", 0.3333, 1.0, 0.425], ["Ga", 0.1667, 0.1667, 0.425], ["Ga", 0.3333, 0.5, 0.425], ["Ga", 0.5, 0.8333, 0.425], ["Ga", 0.5, 0.3333, 0.425], ["Ga", 0.6667, 0.6667, 0.425], ["Ga", 0.8333, 1.0, 0.425], ["Ga", 0.6667, 0.1667, 0.425], ["Ga", 0.8333, 0.5, 0.425], ["Ga", 0.0, 0.8333, 0.425], ["Ga", 1.0, 0.3333, 0.425], ["N", 0.0, 0.5, 0.4116], ["N", 0.1667, 0.8333, 0.4116], ["N", 0.0, 0.0, 0.4116], ["N", 0.1667, 0.3333, 0.4116], ["N", 0.3333, 0.6667, 0.4116], ["N", 0.3333, 0.1667, 0.4116], ["N", 0.5, 0.5, 0.4116], ["N", 0.6667, 0.8333, 0.4116], ["N", 0.5, 0.0, 0.4116], ["N", 0.6667, 0.3333, 0.4116], ["N", 0.8333, 0.6667, 0.4116], ["N", 0.8333, 0.1667, 0.4116], ["Ga", 0.0, 0.5, 0.3705], ["Ga", 0.1667, 0.8333, 0.3705], ["Ga", 0.0, 0.0, 0.3705], ["Ga", 0.1667, 0.3333, 0.3705], ["Ga", 0.3333, 0.6667, 0.3705], ["Ga", 0.3333, 0.1667, 0.3705], ["Ga", 0.5, 0.5, 0.3705], ["Ga", 0.6667, 0.8333, 0.3705], ["Ga", 0.5, 0.0, 0.3705], ["Ga", 0.6667, 0.3333, 0.3705], ["Ga", 0.8333, 0.6667, 0.3705], ["Ga", 0.8333, 0.1667, 0.3705], ["N", 0.1667, 0.6667, 0.3571], ["N", 0.3333, 1.0, 0.3571], ["N", 0.1667, 0.1667, 0.3571], ["N", 0.3333, 0.5, 0.3571], ["N", 0.5, 0.8333, 0.3571], ["N", 0.5, 0.3333, 0.3571], ["N", 0.6667, 0.6667, 0.3571], ["N", 0.8333, 1.0, 0.3571], ["N", 0.6667, 0.1667, 0.3571], ["N", 0.8333, 0.5, 0.3571], ["N", 0.0, 0.8333, 0.3571], ["N", 1.0, 0.3333, 0.3571], ["H", 0.3333, 1.0, 0.3357], ["H", 0.1667, 0.1667, 0.3357], ["H", 0.3333, 0.5, 0.3357], ["H", 0.5, 0.8333, 0.3357], ["H", 0.6667, 0.6667, 0.3357], ["H", 0.6667, 0.1667, 0.3357], ["H", 0.8333, 0.5, 0.3357], ["H", 0.0, 0.8333, 0.3357], ["H", 1.0, 0.3333, 0.3357], ["Ga", 0.9975, 0.5046, 0.0], ["Ga", 0.166, 0.8341, 0.0036], ["Ga", 0.0005, 0.0011, 0.998], ["Ga", 0.1646, 0.3352, 0.9996], ["Ga", 0.3326, 0.6669, 0.0003], ["Ga", 0.332, 0.1677, 0.9984], ["Ga", 0.5004, 0.5055, 0.9994], ["Ga", 0.6704, 0.8373, 0.0001], ["Ga", 0.499, 0.0012, 0.0077], ["Ga", 0.6643, 0.3373, 0.0012], ["Ga", 0.8323, 0.6722, 0.9992], ["Ga", 0.8351, 0.1685, 1.0], ["N", 0.1668, 0.6665, 0.0144], ["N", 0.3343, 0.0045, 0.0148], ["N", 0.1664, 0.1685, 0.0124], ["N", 0.3319, 0.5009, 0.0134], ["N", 0.5004, 0.8341, 0.0133], ["N", 0.4956, 0.3351, 0.0126], ["N", 0.6647, 0.6695, 0.014], ["N", 0.8362, 0.0035, 0.0135], ["N", 0.6674, 0.1692, 0.0131], ["N", 0.8315, 0.5032, 0.014], ["N", 0.9991, 0.8363, 0.014], ["N", 0.9983, 0.3371, 0.0133], ["Ga", 0.1665, 0.6656, 0.055], ["Ga", 0.3321, 0.0012, 0.0559], ["Ga", 0.1662, 0.1667, 0.0537], ["Ga", 0.3332, 0.4995, 0.0543], ["Ga", 0.5003, 0.8313, 0.0553], ["Ga", 0.4987, 0.3337, 0.0541], ["Ga", 0.6666, 0.6665, 0.0544], ["Ga", 0.8345, 0.0004, 0.0543], ["Ga", 0.6692, 0.169, 0.0553], ["Ga", 0.8339, 0.5014, 0.0545], ["Ga", 0.9985, 0.8336, 0.0546], ["Ga", 0.0004, 0.3342, 0.0543], ["N", 0.0, 0.5, 0.0679], ["N", 0.1667, 0.8333, 0.0679], ["N", 0.0, 0.0, 0.0679], ["N", 0.1667, 0.3333, 0.0679], ["N", 0.3333, 0.6667, 0.0679], ["N", 0.3333, 0.1667, 0.0679], ["N", 0.5, 0.5, 0.0679], ["N", 0.6667, 0.8333, 0.0679], ["N", 0.5, 0.0, 0.0679], ["N", 0.6667, 0.3333, 0.0679], ["N", 0.8333, 0.6667, 0.0679], ["N", 0.8333, 0.1667, 0.0679], ["Ga", 0.0, 0.5, 0.1089], ["Ga", 0.1667, 0.8333, 0.1089], ["Ga", 0.0, 0.0, 0.1089], ["Ga", 0.1667, 0.3333, 0.1089], ["Ga", 0.3333, 0.6667, 0.1089], ["Ga", 0.3333, 0.1667, 0.1089], ["Ga", 0.5, 0.5, 0.1089], ["Ga", 0.6667, 0.8333, 0.1089], ["Ga", 0.5, 0.0, 0.1089], ["Ga", 0.6667, 0.3333, 0.1089], ["Ga", 0.8333, 0.6667, 0.1089], ["Ga", 0.8333, 0.1667, 0.1089], ["N", 0.1667, 0.6667, 0.1224], ["N", 0.3333, 1.0, 0.1224], ["N", 0.1667, 0.1667, 0.1224], ["N", 0.3333, 0.5, 0.1224], ["N", 0.5, 0.8333, 0.1224], ["N", 0.5, 0.3333, 0.1224], ["N", 0.6667, 0.6667, 0.1224], ["N", 0.8333, 1.0, 0.1224], ["N", 0.6667, 0.1667, 0.1224], ["N", 0.8333, 0.5, 0.1224], ["N", 0.0, 0.8333, 0.1224], ["N", 1.0, 0.3333, 0.1224], ["Ga", 0.1667, 0.6667, 0.1634], ["Ga", 0.3333, 1.0, 0.1634], ["Ga", 0.1667, 0.1667, 0.1634], ["Ga", 0.3333, 0.5, 0.1634], ["Ga", 0.5, 0.8333, 0.1634], ["Ga", 0.5, 0.3333, 0.1634], ["Ga", 0.6667, 0.6667, 0.1634], ["Ga", 0.8333, 1.0, 0.1634], ["Ga", 0.6667, 0.1667, 0.1634], ["Ga", 0.8333, 0.5, 0.1634], ["Ga", 0.0, 0.8333, 0.1634], ["Ga", 1.0, 0.3333, 0.1634], ["N", 0.0, 0.5, 0.1768], ["N", 0.1667, 0.8333, 0.1768], ["N", 0.0, 0.0, 0.1768], ["N", 0.1667, 0.3333, 0.1768], ["N", 0.3333, 0.6667, 0.1768], ["N", 0.3333, 0.1667, 0.1768], ["N", 0.5, 0.5, 0.1768], ["N", 0.6667, 0.8333, 0.1768], ["N", 0.5, 0.0, 0.1768], ["N", 0.6667, 0.3333, 0.1768], ["N", 0.8333, 0.6667, 0.1768], ["N", 0.8333, 0.1667, 0.1768], ["Ga", 0.0, 0.5, 0.2179], ["Ga", 0.1667, 0.8333, 0.2179], ["Ga", 0.0, 0.0, 0.2179], ["Ga", 0.1667, 0.3333, 0.2179], ["Ga", 0.3333, 0.6667, 0.2179], ["Ga", 0.3333, 0.1667, 0.2179], ["Ga", 0.5, 0.5, 0.2179], ["Ga", 0.6667, 0.8333, 0.2179], ["Ga", 0.5, 0.0, 0.2179], ["Ga", 0.6667, 0.3333, 0.2179], ["Ga", 0.8333, 0.6667, 0.2179], ["Ga", 0.8333, 0.1667, 0.2179], ["N", 0.1667, 0.6667, 0.2313], ["N", 0.3333, 1.0, 0.2313], ["N", 0.1667, 0.1667, 0.2313], ["N", 0.3333, 0.5, 0.2313], ["N", 0.5, 0.8333, 0.2313], ["N", 0.5, 0.3333, 0.2313], ["N", 0.6667, 0.6667, 0.2313], ["N", 0.8333, 1.0, 0.2313], ["N", 0.6667, 0.1667, 0.2313], ["N", 0.8333, 0.5, 0.2313], ["N", 0.0, 0.8333, 0.2313], ["N", 1.0, 0.3333, 0.2313], ["H", 0.3333, 1.0, 0.2527], ["H", 0.1667, 0.1667, 0.2527], ["H", 0.3333, 0.5, 0.2527], ["H", 0.5, 0.8333, 0.2527], ["H", 0.6667, 0.6667, 0.2527], ["H", 0.6667, 0.1667, 0.2527], ["H", 0.8333, 0.5, 0.2527], ["H", 0.0, 0.8333, 0.2527], ["H", 1.0, 0.3333, 0.2527], ["N", 0.8748, 0.853, 0.8216], ["Zr", 0.5754, 0.2478, 0.8374], ["Zr", 0.2058, 0.7963, 0.774], ["O", 0.1585, 0.3537, 0.9609], ["Zr", 0.1681, 0.2955, 0.8191], ["O", 0.6015, 0.4904, 0.6789], ["Zr", 0.1597, 0.9763, 0.9398], ["N", 0.8903, 0.9006, 0.7518], ["O", 0.1447, 0.3526, 0.6282], ["O", 0.9958, 0.7228, 0.7501], ["N", 0.8165, 0.3388, 0.8475], ["O", 0.0261, 0.8304, 0.6854], ["O", 0.4452, 0.9419, 0.9091], ["Ba", 0.6166, 0.9859, 0.76], ["Zr", 0.8257, 0.2203, 0.8805], ["O", 0.8479, 0.1711, 0.961], ["N", 0.2887, 0.1562, 0.6269], ["N", 0.9739, 0.194, 0.906], ["Ba", 0.8277, 0.6837, 0.8686], ["N", 0.4175, 0.0641, 0.8489], ["O", 0.236, 0.9616, 0.745], ["Zr", 0.5507, 0.6596, 0.8047], ["N", 0.6798, 0.6041, 0.7823], ["Ba", 0.4984, 0.2434, 0.9186], ["N", 0.4785, 0.6417, 0.9056], ["N", 0.2613, 0.3854, 0.8566], ["O", 0.3443, 0.2723, 0.6847], ["O", 0.812, 0.4064, 0.7802], ["O", 0.9026, 0.1341, 0.7993], ["Zr", 0.9968, 0.3497, 0.9367], ["O", 0.0906, 0.5841, 0.6751], ["O", 0.3924, 0.8039, 0.8611], ["Zr", 0.1504, 0.2075, 0.8857], ["O", 0.0796, 0.8224, 0.7995], ["N", 0.0439, 0.1181, 0.8478], ["O", 0.5521, 0.3758, 0.8645], ["O", 0.5363, 0.0035, 0.6284], ["Zr", 0.2832, 0.934, 0.8814], ["O", 0.3619, 0.5203, 0.7224], ["Ba", 0.1579, 0.5801, 0.8542], ["O", 0.1325, 0.7937, 0.9124], ["N", 0.8503, 0.7017, 0.6317], ["Ba", 0.4191, 0.7838, 0.6568], ["O", 0.1029, 0.1049, 0.7229], ["O", 0.8551, 0.1676, 0.7441], ["O", 0.3931, 0.9862, 0.785], ["O", 0.4923, 0.5318, 0.9609], ["O", 0.1111, 0.8388, 0.8559], ["O", 0.5933, 0.766, 0.6238], ["Zr", 0.2348, 0.318, 0.7126], ["O", 0.853, 0.2, 0.6284], ["Zr", 0.4556, 0.3022, 0.6456], ["Zr", 0.8856, 0.7672, 0.7814], ["Zr", 0.658, 0.6567, 0.6487], ["N", 0.7526, 0.8594, 0.9075], ["Zr", 0.8561, 0.2986, 0.8074], ["O", 0.6853, 0.8557, 0.9617], ["O", 0.5063, 0.2789, 0.7999], ["N", 0.2221, 0.0689, 0.8992], ["O", 0.1875, 0.632, 0.7521], ["O", 0.6929, 0.5394, 0.9119], ["O", 0.3226, 0.1346, 0.9602], ["O", 0.5336, 0.1851, 0.6785], ["Zr", 0.0173, 0.3916, 0.6539], ["O", 0.6322, 0.7678, 0.6783], ["O", 0.9895, 0.5197, 0.6257], ["N", 0.1601, 0.5178, 0.9151], ["Zr", 0.545, 0.3271, 0.7054], ["Zr", 0.0212, 0.6958, 0.6519], ["Zr", 0.2993, 0.5434, 0.761], ["Ba", 0.6353, 0.6704, 0.7235], ["Zr", 0.1728, 0.6795, 0.9401], ["O", 0.659, 0.34, 0.9627], ["O", 0.15, 0.3326, 0.7528], ["Zr", 0.6626, 0.6877, 0.935], ["O", 0.0688, 0.4043, 0.8123], ["N", 0.8097, 0.6652, 0.9605], ["Zr", 0.05, 0.8948, 0.7252], ["O", 0.6492, 0.1346, 0.8102], ["O", 0.7159, 0.4452, 0.729], ["Zr", 0.804, 0.5009, 0.9423], ["O", 0.1873, 0.8418, 0.9656], ["O", 0.4952, 0.4876, 0.6267], ["N", 0.6336, 0.3149, 0.6267], ["N", 0.9943, 0.521, 0.9596], ["Zr", 0.5493, 0.8534, 0.8913], ["O", 0.3348, 0.3553, 0.9091], ["O", 0.1008, 0.3218, 0.6866], ["Zr", 0.4545, 0.4876, 0.8743], ["Zr", 0.6391, 0.4146, 0.7691], ["Zr", 0.9889, 0.122, 0.7586], ["Zr", 0.4603, 0.9214, 0.8241], ["Zr", 0.0873, 0.971, 0.8288], ["O", 0.1803, 0.8176, 0.6285], ["Zr", 0.3282, 0.5052, 0.9345], ["O", 0.2914, 0.7438, 0.8068], ["O", 0.8366, 0.3129, 0.6759], ["O", 0.3297, 0.6694, 0.9613], ["Zr", 0.8558, 0.0126, 0.9371], ["Zr", 0.6764, 0.1917, 0.6486], ["O", 0.3521, 0.4854, 0.799], ["Ba", 0.9504, 0.4375, 0.7252], ["O", 0.494, 0.7083, 0.764], ["N", 0.4434, 0.2938, 0.7443], ["N", 0.1757, 0.1319, 0.7949], ["N", 0.0052, 0.9956, 0.9578], ["Ba", 0.0755, 0.0923, 0.6552], ["N", 0.6108, 0.8689, 0.8105], ["O", 0.5783, 0.639, 0.8464], ["Zr", 0.3376, 0.1376, 0.773], ["N", 0.6976, 0.0231, 0.8658], ["O", 0.8152, 0.3324, 0.9134], ["Zr", 0.8, 0.9876, 0.8303]]}, "structure_after_r2scan": {"lattice_angstrom": [[9.567, 5.524, 0.0], [-9.567, 5.524, 0.0], [0.0, 0.0, 47.684]], "sites_fractional": [["Ga", 0.9942, 0.4981, 0.5878], ["Ga", 0.1736, 0.8363, 0.59], ["Ga", 0.9992, 0.9982, 0.581], ["Ga", 0.1633, 0.3349, 0.5903], ["Ga", 0.3332, 0.666, 0.5805], ["Ga", 0.3277, 0.1628, 0.5896], ["Ga", 0.5005, 0.498, 0.5877], ["Ga", 0.6567, 0.823, 0.5892], ["Ga", 0.5059, 0.0046, 0.5904], ["Ga", 0.6634, 0.333, 0.589], ["Ga", 0.8348, 0.6675, 0.5922], ["Ga", 0.8368, 0.1713, 0.5897], ["N", 0.165, 0.6661, 0.5747], ["N", 0.3371, 0.9997, 0.5757], ["N", 0.1626, 0.1696, 0.5743], ["N", 0.3327, 0.498, 0.5749], ["N", 0.4989, 0.8356, 0.5741], ["N", 0.4949, 0.3299, 0.5742], ["N", 0.6691, 0.6645, 0.5748], ["N", 0.8277, 0.9957, 0.5768], ["N", 0.67, 0.1675, 0.5749], ["N", 0.8303, 0.5022, 0.5751], ["N", 0.0043, 0.8325, 0.5755], ["N", 1.0, 0.335, 0.5745], ["Ga", 0.1644, 0.6665, 0.5334], ["Ga", 0.3346, 0.0003, 0.5349], ["Ga", 0.1685, 0.1692, 0.5335], ["Ga", 0.3334, 0.4975, 0.5334], ["Ga", 0.5017, 0.8362, 0.5333], ["Ga", 0.4999, 0.3326, 0.5342], ["Ga", 0.6678, 0.6659, 0.5345], ["Ga", 0.8306, 0.0, 0.5341], ["Ga", 0.667, 0.1673, 0.5346], ["Ga", 0.8317, 0.5001, 0.5347], ["Ga", 0.0, 0.8304, 0.5339], ["Ga", 0.9999, 0.3335, 0.5342], ["N", 0.0, 0.5, 0.5205], ["N", 0.1667, 0.8333, 0.5205], ["N", 0.0, 0.0, 0.5205], ["N", 0.1667, 0.3333, 0.5205], ["N", 0.3333, 0.6667, 0.5205], ["N", 0.3333, 0.1667, 0.5205], ["N", 0.5, 0.5, 0.5205], ["N", 0.6667, 0.8333, 0.5205], ["N", 0.5, 0.0, 0.5205], ["N", 0.6667, 0.3333, 0.5205], ["N", 0.8333, 0.6667, 0.5205], ["N", 0.8333, 0.1667, 0.5205], ["Ga", 0.0, 0.5, 0.4795], ["Ga", 0.1667, 0.8333, 0.4795], ["Ga", 0.0, 0.0, 0.4795], ["Ga", 0.1667, 0.3333, 0.4795], ["Ga", 0.3333, 0.6667, 0.4795], ["Ga", 0.3333, 0.1667, 0.4795], ["Ga", 0.5, 0.5, 0.4795], ["Ga", 0.6667, 0.8333, 0.4795], ["Ga", 0.5, 0.0, 0.4795], ["Ga", 0.6667, 0.3333, 0.4795], ["Ga", 0.8333, 0.6667, 0.4795], ["Ga", 0.8333, 0.1667, 0.4795], ["N", 0.1667, 0.6667, 0.4661], ["N", 0.3333, 1.0, 0.4661], ["N", 0.1667, 0.1667, 0.4661], ["N", 0.3333, 0.5, 0.4661], ["N", 0.5, 0.8333, 0.4661], ["N", 0.5, 0.3333, 0.4661], ["N", 0.6667, 0.6667, 0.4661], ["N", 0.8333, 1.0, 0.4661], ["N", 0.6667, 0.1667, 0.4661], ["N", 0.8333, 0.5, 0.4661], ["N", 0.0, 0.8333, 0.4661], ["N", 1.0, 0.3333, 0.4661], ["Ga", 0.1667, 0.6667, 0.425], ["Ga", 0.3333, 1.0, 0.425], ["Ga", 0.1667, 0.1667, 0.425], ["Ga", 0.3333, 0.5, 0.425], ["Ga", 0.5, 0.8333, 0.425], ["Ga", 0.5, 0.3333, 0.425], ["Ga", 0.6667, 0.6667, 0.425], ["Ga", 0.8333, 1.0, 0.425], ["Ga", 0.6667, 0.1667, 0.425], ["Ga", 0.8333, 0.5, 0.425], ["Ga", 0.0, 0.8333, 0.425], ["Ga", 1.0, 0.3333, 0.425], ["N", 0.0, 0.5, 0.4116], ["N", 0.1667, 0.8333, 0.4116], ["N", 0.0, 0.0, 0.4116], ["N", 0.1667, 0.3333, 0.4116], ["N", 0.3333, 0.6667, 0.4116], ["N", 0.3333, 0.1667, 0.4116], ["N", 0.5, 0.5, 0.4116], ["N", 0.6667, 0.8333, 0.4116], ["N", 0.5, 0.0, 0.4116], ["N", 0.6667, 0.3333, 0.4116], ["N", 0.8333, 0.6667, 0.4116], ["N", 0.8333, 0.1667, 0.4116], ["Ga", 0.0, 0.5, 0.3705], ["Ga", 0.1667, 0.8333, 0.3705], ["Ga", 0.0, 0.0, 0.3705], ["Ga", 0.1667, 0.3333, 0.3705], ["Ga", 0.3333, 0.6667, 0.3705], ["Ga", 0.3333, 0.1667, 0.3705], ["Ga", 0.5, 0.5, 0.3705], ["Ga", 0.6667, 0.8333, 0.3705], ["Ga", 0.5, 0.0, 0.3705], ["Ga", 0.6667, 0.3333, 0.3705], ["Ga", 0.8333, 0.6667, 0.3705], ["Ga", 0.8333, 0.1667, 0.3705], ["N", 0.1667, 0.6667, 0.3571], ["N", 0.3333, 1.0, 0.3571], ["N", 0.1667, 0.1667, 0.3571], ["N", 0.3333, 0.5, 0.3571], ["N", 0.5, 0.8333, 0.3571], ["N", 0.5, 0.3333, 0.3571], ["N", 0.6667, 0.6667, 0.3571], ["N", 0.8333, 1.0, 0.3571], ["N", 0.6667, 0.1667, 0.3571], ["N", 0.8333, 0.5, 0.3571], ["N", 0.0, 0.8333, 0.3571], ["N", 1.0, 0.3333, 0.3571], ["H", 0.3333, 1.0, 0.3357], ["H", 0.1667, 0.1667, 0.3357], ["H", 0.3333, 0.5, 0.3357], ["H", 0.5, 0.8333, 0.3357], ["H", 0.6667, 0.6667, 0.3357], ["H", 0.6667, 0.1667, 0.3357], ["H", 0.8333, 0.5, 0.3357], ["H", 0.0, 0.8333, 0.3357], ["H", 1.0, 0.3333, 0.3357], ["Ga", 0.9985, 0.5021, 0.9993], ["Ga", 0.1674, 0.8316, 0.0034], ["Ga", 0.003, 0.9994, 0.9976], ["Ga", 0.1666, 0.3337, 0.9996], ["Ga", 0.3344, 0.665, 0.0], ["Ga", 0.3329, 0.165, 0.9982], ["Ga", 0.5026, 0.5046, 0.9992], ["Ga", 0.6718, 0.8349, 0.0], ["Ga", 0.4997, 0.9998, 0.0071], ["Ga", 0.666, 0.3364, 0.0008], ["Ga", 0.8335, 0.6698, 0.9983], ["Ga", 0.8364, 0.167, 0.9998], ["N", 0.1682, 0.664, 0.0142], ["N", 0.335, 0.0023, 0.0149], ["N", 0.1681, 0.1671, 0.0124], ["N", 0.334, 0.4996, 0.0135], ["N", 0.5019, 0.8331, 0.0133], ["N", 0.4969, 0.3335, 0.0125], ["N", 0.667, 0.668, 0.014], ["N", 0.838, 0.0022, 0.0134], ["N", 0.6684, 0.1678, 0.0131], ["N", 0.8333, 0.5018, 0.0138], ["N", 0.0006, 0.8342, 0.0137], ["N", 0.0, 0.3353, 0.0132], ["Ga", 0.1664, 0.6651, 0.0547], ["Ga", 0.3322, 0.001, 0.0556], ["Ga", 0.1663, 0.1664, 0.0535], ["Ga", 0.3334, 0.4993, 0.0541], ["Ga", 0.5004, 0.8312, 0.055], ["Ga", 0.4988, 0.3336, 0.0537], ["Ga", 0.667, 0.6663, 0.0542], ["Ga", 0.8349, 0.0003, 0.054], ["Ga", 0.6692, 0.1689, 0.055], ["Ga", 0.8342, 0.5015, 0.0542], ["Ga", 0.9984, 0.8333, 0.0542], ["Ga", 0.0006, 0.3343, 0.054], ["N", 0.0, 0.5, 0.0679], ["N", 0.1667, 0.8333, 0.0679], ["N", 0.0, 0.0, 0.0679], ["N", 0.1667, 0.3333, 0.0679], ["N", 0.3333, 0.6667, 0.0679], ["N", 0.3333, 0.1667, 0.0679], ["N", 0.5, 0.5, 0.0679], ["N", 0.6667, 0.8333, 0.0679], ["N", 0.5, 0.0, 0.0679], ["N", 0.6667, 0.3333, 0.0679], ["N", 0.8333, 0.6667, 0.0679], ["N", 0.8333, 0.1667, 0.0679], ["Ga", 0.0, 0.5, 0.1089], ["Ga", 0.1667, 0.8333, 0.1089], ["Ga", 0.0, 0.0, 0.1089], ["Ga", 0.1667, 0.3333, 0.1089], ["Ga", 0.3333, 0.6667, 0.1089], ["Ga", 0.3333, 0.1667, 0.1089], ["Ga", 0.5, 0.5, 0.1089], ["Ga", 0.6667, 0.8333, 0.1089], ["Ga", 0.5, 0.0, 0.1089], ["Ga", 0.6667, 0.3333, 0.1089], ["Ga", 0.8333, 0.6667, 0.1089], ["Ga", 0.8333, 0.1667, 0.1089], ["N", 0.1667, 0.6667, 0.1224], ["N", 0.3333, 1.0, 0.1224], ["N", 0.1667, 0.1667, 0.1224], ["N", 0.3333, 0.5, 0.1224], ["N", 0.5, 0.8333, 0.1224], ["N", 0.5, 0.3333, 0.1224], ["N", 0.6667, 0.6667, 0.1224], ["N", 0.8333, 1.0, 0.1224], ["N", 0.6667, 0.1667, 0.1224], ["N", 0.8333, 0.5, 0.1224], ["N", 0.0, 0.8333, 0.1224], ["N", 1.0, 0.3333, 0.1224], ["Ga", 0.1667, 0.6667, 0.1634], ["Ga", 0.3333, 1.0, 0.1634], ["Ga", 0.1667, 0.1667, 0.1634], ["Ga", 0.3333, 0.5, 0.1634], ["Ga", 0.5, 0.8333, 0.1634], ["Ga", 0.5, 0.3333, 0.1634], ["Ga", 0.6667, 0.6667, 0.1634], ["Ga", 0.8333, 1.0, 0.1634], ["Ga", 0.6667, 0.1667, 0.1634], ["Ga", 0.8333, 0.5, 0.1634], ["Ga", 0.0, 0.8333, 0.1634], ["Ga", 1.0, 0.3333, 0.1634], ["N", 0.0, 0.5, 0.1768], ["N", 0.1667, 0.8333, 0.1768], ["N", 0.0, 0.0, 0.1768], ["N", 0.1667, 0.3333, 0.1768], ["N", 0.3333, 0.6667, 0.1768], ["N", 0.3333, 0.1667, 0.1768], ["N", 0.5, 0.5, 0.1768], ["N", 0.6667, 0.8333, 0.1768], ["N", 0.5, 0.0, 0.1768], ["N", 0.6667, 0.3333, 0.1768], ["N", 0.8333, 0.6667, 0.1768], ["N", 0.8333, 0.1667, 0.1768], ["Ga", 0.0, 0.5, 0.2179], ["Ga", 0.1667, 0.8333, 0.2179], ["Ga", 0.0, 0.0, 0.2179], ["Ga", 0.1667, 0.3333, 0.2179], ["Ga", 0.3333, 0.6667, 0.2179], ["Ga", 0.3333, 0.1667, 0.2179], ["Ga", 0.5, 0.5, 0.2179], ["Ga", 0.6667, 0.8333, 0.2179], ["Ga", 0.5, 0.0, 0.2179], ["Ga", 0.6667, 0.3333, 0.2179], ["Ga", 0.8333, 0.6667, 0.2179], ["Ga", 0.8333, 0.1667, 0.2179], ["N", 0.1667, 0.6667, 0.2313], ["N", 0.3333, 1.0, 0.2313], ["N", 0.1667, 0.1667, 0.2313], ["N", 0.3333, 0.5, 0.2313], ["N", 0.5, 0.8333, 0.2313], ["N", 0.5, 0.3333, 0.2313], ["N", 0.6667, 0.6667, 0.2313], ["N", 0.8333, 1.0, 0.2313], ["N", 0.6667, 0.1667, 0.2313], ["N", 0.8333, 0.5, 0.2313], ["N", 0.0, 0.8333, 0.2313], ["N", 1.0, 0.3333, 0.2313], ["H", 0.3333, 1.0, 0.2527], ["H", 0.1667, 0.1667, 0.2527], ["H", 0.3333, 0.5, 0.2527], ["H", 0.5, 0.8333, 0.2527], ["H", 0.6667, 0.6667, 0.2527], ["H", 0.6667, 0.1667, 0.2527], ["H", 0.8333, 0.5, 0.2527], ["H", 0.0, 0.8333, 0.2527], ["H", 1.0, 0.3333, 0.2527], ["N", 0.8831, 0.8283, 0.8226], ["Zr", 0.5733, 0.2158, 0.8377], ["Zr", 0.2149, 0.7754, 0.7736], ["O", 0.1627, 0.3478, 0.961], ["Zr", 0.1895, 0.2783, 0.8195], ["O", 0.6059, 0.4816, 0.6783], ["Zr", 0.1609, 0.9653, 0.9397], ["N", 0.9036, 0.8836, 0.7521], ["O", 0.1521, 0.3533, 0.6278], ["O", 0.0079, 0.7038, 0.7502], ["N", 0.8289, 0.331, 0.8465], ["O", 0.0302, 0.8175, 0.6853], ["O", 0.4472, 0.9333, 0.9098], ["Ba", 0.6384, 0.9655, 0.763], ["Zr", 0.8332, 0.2122, 0.8804], ["O", 0.8484, 0.1677, 0.9611], ["N", 0.2912, 0.1525, 0.6273], ["N", 0.9796, 0.1862, 0.9058], ["Ba", 0.8303, 0.6028, 0.8609], ["N", 0.4023, 0.0345, 0.846], ["O", 0.2449, 0.9438, 0.7454], ["Zr", 0.5654, 0.6355, 0.8059], ["N", 0.6966, 0.5838, 0.7828], ["Ba", 0.5053, 0.2164, 0.9197], ["N", 0.4849, 0.6295, 0.9048], ["N", 0.2793, 0.3655, 0.8575], ["O", 0.3527, 0.2594, 0.6853], ["O", 0.8197, 0.374, 0.7785], ["O", 0.8868, 0.0937, 0.7988], ["Zr", 0.0048, 0.3444, 0.9364], ["O", 0.1032, 0.5805, 0.6741], ["O", 0.3915, 0.7873, 0.8622], ["Zr", 0.1578, 0.193, 0.8862], ["O", 0.0917, 0.8025, 0.8003], ["N", 0.0532, 0.0996, 0.8479], ["O", 0.5578, 0.3394, 0.8673], ["O", 0.5411, 0.0003, 0.6281], ["Zr", 0.2823, 0.9122, 0.8811], ["O", 0.3803, 0.4995, 0.7235], ["Ba", 0.1709, 0.5557, 0.8537], ["O", 0.1354, 0.7827, 0.913], ["N", 0.8527, 0.6987, 0.6317], ["Ba", 0.4268, 0.7865, 0.6589], ["O", 0.1116, 0.0884, 0.7221], ["O", 0.8717, 0.1509, 0.7436], ["O", 0.405, 0.9597, 0.7842], ["O", 0.4997, 0.5297, 0.9609], ["O", 0.1099, 0.8064, 0.8567], ["O", 0.5922, 0.7589, 0.6242], ["Zr", 0.2391, 0.303, 0.7129], ["O", 0.857, 0.194, 0.6281], ["Zr", 0.4586, 0.2992, 0.646], ["Zr", 0.8991, 0.7498, 0.7821], ["Zr", 0.6591, 0.6492, 0.6494], ["N", 0.7484, 0.8614, 0.9086], ["Zr", 0.8603, 0.271, 0.8076], ["O", 0.6891, 0.8485, 0.962], ["O", 0.5162, 0.2636, 0.8007], ["N", 0.2263, 0.0538, 0.8988], ["O", 0.2056, 0.6167, 0.7508], ["O", 0.7005, 0.5365, 0.9097], ["O", 0.3231, 0.1233, 0.9606], ["O", 0.5431, 0.1682, 0.6797], ["Zr", 0.0264, 0.3869, 0.6543], ["O", 0.6356, 0.7597, 0.6791], ["O", 0.9888, 0.5115, 0.6258], ["N", 0.1665, 0.5106, 0.9151], ["Zr", 0.5516, 0.3127, 0.7056], ["Zr", 0.0236, 0.6873, 0.6517], ["Zr", 0.3164, 0.5285, 0.7617], ["Ba", 0.6539, 0.6586, 0.724], ["Zr", 0.1781, 0.6709, 0.9401], ["O", 0.6648, 0.3381, 0.9625], ["O", 0.1635, 0.3167, 0.7531], ["Zr", 0.6699, 0.6842, 0.9335], ["O", 0.074, 0.3681, 0.8121], ["N", 0.8154, 0.6596, 0.9596], ["Zr", 0.0606, 0.8784, 0.7258], ["O", 0.6504, 0.1096, 0.8114], ["O", 0.7241, 0.4372, 0.7283], ["Zr", 0.8082, 0.4957, 0.9409], ["O", 0.191, 0.8335, 0.9657], ["O", 0.4971, 0.4823, 0.6265], ["N", 0.6376, 0.3116, 0.6275], ["N", 0.9961, 0.5123, 0.959], ["Zr", 0.5532, 0.8468, 0.8922], ["O", 0.3423, 0.3416, 0.9111], ["O", 0.1093, 0.3135, 0.6865], ["Zr", 0.4716, 0.4663, 0.8767], ["Zr", 0.652, 0.3933, 0.7691], ["Zr", 0.0017, 0.1043, 0.7595], ["Zr", 0.4613, 0.8942, 0.8243], ["Zr", 0.095, 0.9483, 0.8306], ["O", 0.1807, 0.8132, 0.6282], ["Zr", 0.3366, 0.4969, 0.9342], ["O", 0.2976, 0.7161, 0.8065], ["O", 0.8454, 0.3065, 0.676], ["O", 0.3354, 0.6632, 0.9613], ["Zr", 0.8572, 0.0089, 0.938], ["Zr", 0.6832, 0.1871, 0.6488], ["O", 0.3652, 0.466, 0.7995], ["Ba", 0.9604, 0.4222, 0.7264], ["O", 0.5126, 0.6898, 0.7651], ["N", 0.4575, 0.2653, 0.7448], ["N", 0.1824, 0.1095, 0.7949], ["N", 0.01, 0.9917, 0.9575], ["Ba", 0.0799, 0.0736, 0.6582], ["N", 0.6152, 0.839, 0.8144], ["O", 0.5949, 0.5974, 0.8462], ["Zr", 0.3499, 0.1143, 0.7746], ["N", 0.6978, 0.0175, 0.8662], ["O", 0.8195, 0.326, 0.9125], ["Zr", 0.8073, 0.9621, 0.8326]]}, "definitions": "The barrier for holes is the channel's valence edge less the insulator's, and that for electrons is the insulator's conduction edge less the channel's. By our own rule, the glass's valence edge passes over one filled level for every 20 anions, which in oxides usually puts it 0.2 to 0.7 eV under the highest, and with nitrogen can put it further. Its conduction edge passes over up to as many empty levels that are spread over fewer than ten atoms.", "run_times": ["r²SCAN and HSE06 on the channel's crystal (4 atoms): 11 s on 16 vCPUs (Intel Xeon).", "melt, quench and vibrations of the glass with PET-MAD, 6 runs (100 atoms): 878 to 2,036 s each on 4 vCPUs (AMD EPYC, Intel Xeon).", "r²SCAN relaxation of the glass in the DFT code, 6 runs (100 atoms): 251 to 513 s each on 16 vCPUs (AMD EPYC, Intel Xeon).", "levels of the glass in the DFT code, once with HSE06 and twice with dielectric-dependent PBE0, 6 runs (100 atoms): 338 to 525 s each on 16 vCPUs (AMD EPYC, Intel Xeon).", "melt and quench of the insulator on the channel with PET-MAD, 10 runs (281 atoms): 863 to 5,090 s each on 16 vCPUs (AMD EPYC, Intel Xeon).", "r²SCAN relaxation of the stack in the DFT code, 10 runs (371 atoms): 368 to 1,240 s each on 16 vCPUs (AMD EPYC, Intel Xeon)."]}